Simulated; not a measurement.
{"formula": "CsTaB2O6", "space_group": "Pmn2_1", "property": "effective masses", "method": {"name": "r²SCAN without spin–orbit coupling or phonons, as the bare bands' conductivity masses, averaged over each edge's carriers at 300 K", "program": "The DFT code and BoltzTraP2 26.3.1", "known_error": "In our tests against HSE06 with spin–orbit coupling, r²SCAN's mean masses were 8% off for the electrons of 12 semiconductors and 13% off for the holes of nine, which were mostly too light."}, "notes": ["A carrier's mass is the harmonic mean over directions.", "The distance to the next band is the least at one k-point, among the states within 0.1 eV of the edge.", "Spin–orbit coupling on its heavy atoms can change the masses markedly.", "Coordinates of k are in the reciprocal axes of the conventional cell.", "The remaining notes are on the crystal's structure and ground state.", "In a wide-gap oxide of Ti, V, Nb, Ta, Mo or W, the gap in r²SCAN is typically 0 to 15% below the measured edge of absorption, by our tests."], "values": {"electron_mass_mₑ": 0.8, "electron_masses_by_direction_mₑ": {"along b": 0.54, "along c": 0.89, "along a": 1.3}, "electron_density_of_states_mass_mₑ": 0.81, "effective_density_of_conduction_states_at_300_K_per_cm3": 1.8e+19, "conduction_bottom_at": "Γ", "distance_to_the_next_conduction_band_eV": 0.27, "hole_mass_mₑ": 2.6, "hole_masses_by_direction_mₑ": {"along c": 1.7, "along a": 2.8, "along b": 4.8}, "hole_density_of_states_mass_mₑ": 5.7, "effective_density_of_valence_states_at_300_K_per_cm3": 3.4e+20, "valence_top_at": "zone-boundary point k = (0, 0.5, 0)", "distance_to_the_next_valence_band_eV": 0.0}, "structure": {"cell": {"a": 7.606, "b": 3.91, "c": 9.834}, "sites": [["Cs", "2a", 0, -0.0164, 0], ["Ta", "2a", 0, 0.5592, 0.3852], ["B", "4b", 0.1626, 0.4938, 0.6741], ["O", "2a", 0, 0.0382, 0.3827], ["O", "2a", 0, 0.4806, 0.7402], ["O", "4b", 0.1756, 0.5334, 0.5378], ["O", "4b", 0.1914, 0.5368, 0.2517]], "relaxed_in": "r²SCAN", "starting_structure": "a measured one from the Crystallography Open Database"}, "ground_state": {"method": "r²SCAN", "program": "dft", "energy_above_hull_meV_per_atom": 0, "magnetic_order": "none"}, "run_times": {"this_property": ["r²SCAN single point with band energies, 6 runs (20 atoms, 36 k-points): from 12 s (bands at 40 k-points) to 30 s (bands at 320 k-points) on 16 vCPUs (AMD EPYC), summing to 2.4 min.", "r²SCAN single point with band energies (20 atoms, 36 k-points, bands at 1 k-point): 13 s on 4 vCPUs (AMD EPYC).", "BoltzTraP2, band interpolation and Boltzmann transport (20 atoms, 6 bands, 659 irreducible k-points): 22 s on 4 vCPUs (AMD EPYC).", "Together these used 40 vCPU-minutes."]}}